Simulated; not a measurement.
{"formula": "Cu2BeSiS4", "space_group": "I-42m", "property": "phonon spectrum", "method": {"name": "harmonic phonons by finite displacements in r²SCAN", "program": "The DFT code for the forces and phonopy 4.13 for the interpolation, with our own scripts for the force constants and sums", "known_error": "In our tests of r²SCAN on insulators without moments, the highest optical frequency at Γ, without any longitudinal shift, was typically 1.3% from the measured one (91 crystals) and the entropy at 298 K 1.2% (62), with nine in ten within about 6 and 4%, but one soft polar mode was 30% too low."}, "notes": ["The force constants are from frozen waves at 10 distinct wavevectors, on a superlattice that is at least 14 Å across.", "The LO–TO splitting is from Born charges and ε∞ found by perturbation theory with r²SCAN.", "The optical frequencies at Γ are without the shift of the longitudinal modes.", "The sums over the modes are given whether or not the crystal survives to each temperature, and leave out anharmonicity and thermal expansion.", "An instability between the calculated wavevectors could be missed, as could a weak one to a uniform strain.", "The Debye temperature is that of a Debye spectrum with the same mean frequency, and can lie far from the usual one, which rests on the sound waves.", "The dispersion's lines are in the reciprocal axes of the conventional cell, and run from Γ up to the wave that doubles the primitive cell. A point with * is interpolated, which is least sure for the lowest branches, and can make a real mode imaginary. At ζ = 0 the longitudinal modes have their shift for that direction.", "Wavevectors q are in the reciprocal axes of the conventional cell.", "The remaining notes are on the crystal's structure and ground state.", "r²SCAN puts Cu's and Ag's filled d levels too high, so such a compound's gap is typically 0.6 to 1.1 eV too narrow, and can close."], "caution": "The crystal's structure or ground state is in some doubt; see the notes after the results.", "values": {"has_imaginary_modes": false, "highest_frequency_cm-1": 607, "optical_frequencies_at_gamma_cm-1": [110, 115, 115, 126, 126, 210, 235, 277, 277, 288, 288, 311, 329, 359, 378, 445, 445, 445, 488, 488, 570], "highest_longitudinal_frequency_at_gamma_cm-1": 605, "frequencies_at_zone_boundary_cm-1": {"q = (1/2, 1/2, 0)": [72, 80, 89, 95, 113, 122, 126, 140, 205, 237, 264, 266, 266, 275, 333, 349, 355, 380, 447, 450, 499, 500, 513, 532], "q = (0, 0, 1)": [77, 77, 92, 103, 103, 133, 133, 140, 195, 216, 271, 271, 284, 284, 324, 329, 353, 375, 439, 444, 444, 500, 500, 607], "q = (1/2, 0, 1/2)": [83, 85, 92, 96, 114, 116, 181, 196, 203, 231, 253, 258, 304, 307, 309, 326, 329, 360, 450, 456, 487, 488, 517, 528]}, "dispersion_cm-1": {"(ζ, 0, 0)": {"ζ = 0": [0, 0, 0, 110, 115, 115, 125, 126, 210, 235, 277, 279, 288, 291, 311, 329, 359, 378, 445, 445, 486, 488, 518, 570], "ζ = 1/4*": [54, 61, 85, 104, 105, 117, 149, 151, 207, 223, 274, 278, 291, 291, 312, 326, 351, 371, 445, 449, 486, 498, 518, 545], "ζ = 1/2": [79, 80, 93, 100, 109, 118, 180, 197, 204, 231, 254, 256, 302, 307, 313, 325, 329, 360, 449, 458, 479, 496, 517, 527], "ζ = 3/4*": [76, 82, 88, 107, 108, 122, 154, 174, 199, 219, 268, 279, 286, 292, 321, 323, 344, 364, 440, 453, 459, 494, 508, 577], "ζ = 1": [77, 77, 92, 103, 103, 133, 133, 140, 195, 216, 271, 271, 284, 284, 324, 329, 353, 375, 439, 444, 444, 500, 500, 607]}, "(ζ, ζ, 0)": {"ζ = 0": [0, 0, 0, 110, 115, 115, 125, 126, 210, 235, 277, 279, 288, 291, 311, 329, 359, 378, 445, 445, 486, 488, 518, 570], "ζ = 1/8*": [32, 46, 69, 107, 113, 114, 127, 147, 209, 228, 276, 280, 283, 294, 311, 329, 356, 375, 445, 445, 490, 490, 519, 558], "ζ = 1/4": [59, 85, 98, 102, 105, 108, 131, 187, 206, 225, 253, 270, 276, 303, 318, 332, 352, 372, 445, 453, 490, 496, 516, 536], "ζ = 3/8*": [74, 83, 93, 99, 108, 117, 136, 157, 207, 231, 259, 265, 271, 284, 328, 343, 353, 377, 446, 457, 491, 507, 508, 528], "ζ = 1/2": [72, 80, 89, 95, 113, 122, 126, 140, 205, 237, 264, 266, 266, 275, 333, 349, 355, 380, 447, 450, 499, 500, 513, 532]}, "(0, 0, ζ)": {"ζ = 0": [0, 0, 0, 110, 115, 115, 125, 125, 212, 236, 277, 277, 288, 288, 311, 329, 359, 378, 445, 445, 448, 488, 488, 605], "ζ = 1/4*": [31, 31, 47, 107, 113, 113, 126, 126, 210, 233, 276, 276, 287, 287, 313, 330, 359, 377, 445, 445, 446, 490, 490, 606], "ζ = 1/2": [56, 56, 91, 101, 109, 109, 129, 129, 207, 226, 274, 274, 286, 286, 317, 331, 357, 375, 444, 444, 444, 494, 494, 606], "ζ = 3/4*": [72, 72, 95, 105, 105, 125, 132, 132, 200, 219, 272, 272, 285, 285, 322, 330, 354, 375, 441, 444, 444, 498, 498, 607], "ζ = 1": [77, 77, 92, 103, 103, 133, 133, 140, 195, 216, 271, 271, 284, 284, 324, 329, 353, 375, 439, 444, 444, 500, 500, 607]}}, "density_of_states": {"bin_width_cm-1": 40, "percent_of_modes": [0, 6, 18, 5, 5, 8, 10, 9, 10, 4, 0, 9, 11, 3, 1, 0]}, "mean_frequency_cm-1": 280, "mean_frequency_by_element_cm-1": {"Cu": 127, "Be": 443, "Si": 375, "S": 292}, "debye_temperature_of_the_mean_frequency_K": 537, "widest_gap_cm-1": 59, "branch_groups": [{"branches": 10, "range_cm-1": [0, 239], "kinetic_energy_percent": {"Cu": 54, "S": 34}}, {"branches": 8, "range_cm-1": [249, 380], "kinetic_energy_percent": {"S": 87}}, {"branches": 6, "range_cm-1": [439, 607], "kinetic_energy_percent": {"Be": 42, "Si": 31, "S": 27}}], "zero_point_energy_meV_per_atom": 52.1, "vibrational_free_energy_meV_per_atom": {"50 K": 52, "100 K": 50, "200 K": 37, "298 K": 17, "600 K": -86, "1000 K": -279}, "vibrational_entropy_J_per_K_mol_atoms": {"50 K": 2.0, "100 K": 6.8, "200 K": 16.4, "298 K": 24.1, "600 K": 39.9, "1000 K": 52.3}, "isochoric_heat_capacity_J_per_K_mol_atoms": {"50 K": 4.3, "100 K": 10.0, "200 K": 17.6, "298 K": 20.9, "600 K": 23.8, "1000 K": 24.5}, "isochoric_specific_heat_at_298_K_J_per_g_K": 0.572, "mean_on_site_force_constant_N_per_m": {"Cu": 78, "Be": 111, "Si": 274, "S": 184}, "rms_displacement_along_one_axis_at_298_K_Å": {"Cu": 0.11, "Be": 0.097, "Si": 0.078, "S": 0.082}, "rms_displacement_along_one_axis_at_0_K_Å": {"Cu": 0.05, "Be": 0.07, "Si": 0.047, "S": 0.048}, "rms_displacement_by_axis_at_298_K_Å": {"Cu": {"c": 0.101, "perpendicular to c": 0.114}, "Be": {"c": 0.098, "perpendicular to c": 0.096}, "Si": {"c": 0.079, "perpendicular to c": 0.077}, "S": {"c": 0.082, "perpendicular to c": 0.082}}}, "structure": {"cell": {"a": 5.005, "c": 10.596}, "sites": [["Cu", "4d", 0, 0.5, 0.25], ["Be", "2a", 0, 0, 0], ["Si", "2b", 0, 0, 0.5], ["S", "8i", 0.2493, 0.2493, 0.1158]], "relaxed_in": "r²SCAN", "starting_structure": "a calculated one, made by putting other elements into a structure from the Materials Project or the Crystallography Open Database and relaxing it with the learned potential PET-OMat"}, "ground_state": {"method": "r²SCAN", "program": "dft", "energy_above_hull_meV_per_atom": 35, "magnetic_order": "none"}, "notes_on_the_results": {"notes": ["The zone's boundary is listed only where a wave doubles the cell. The softest mode there has 81% of its kinetic energy on Cu and 19% on S, and moves the atoms mostly perpendicular to c. Cu moves furthest.", "The remaining notes are on the crystal's structure and ground state.", "The crystal lies 35 meV per atom above another structure of this formula, one from our own calculations in space group I-4."]}, "run_times": {"this_property": ["r²SCAN single point, 11 runs (8 atoms, 256 k-points): 11 to 24 s each on 4 vCPUs (AMD EPYC), summing to 4.0 min.", "r²SCAN single point, 67 runs: from 10 s (16 atoms, 128 k-points) to 39 s (32 atoms, 64 k-points) on 16 vCPUs, summing to 26 min.", "r²SCAN DFPT permittivity and Born charges with their ground state (8 atoms, 128 k-points, further k-points of its own for the field's response): 28 s on 4 vCPUs (AMD EPYC).", "phonopy, phonon spectrum and thermal properties from given force constants (8 atoms): 3 s on 4 vCPUs (AMD EPYC).", "phonopy, phonon density of states from given force constants (8 atoms): 2 s on 4 vCPUs (AMD EPYC).", "phonopy, phonon dispersion from given force constants (8 atoms): 1 s on 4 vCPUs (AMD EPYC).", "Together these used 7.3 vCPU-hours."]}}